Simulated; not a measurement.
{"subject": "A step of wet etching: the Ge–Si bond of GeH₂F–SiH₃, attacked in water by HF, with 3 further water molecules", "context": "The cluster is a free molecule that stands for one site of SiGe, with no lattice to hold it. The etchant is met in dilute HF. Clusters and etchants are crossed systematically, so this needn't be a workable etch, and one step's rate isn't a film's etch rate.", "cluster_smiles": "[F][GeH2:1][SiH3:2]", "etchant_smiles": "[FH:3]", "numbered_atoms": "1 is the centre, 2 leaves it, and 3 or an atom like it attacks. Protons on N, O, S and halogens are free to move, so the names are of the starting forms.", "total_charge": 0, "method": {"search": "A learned potential (OrbMol-v2), with a correction for the solvent that we fitted to DFT, searched at random for the complexes, intermediates and saddles, with protons passing directly or by way of the other molecules. It kept only paths on which the named etchant breaks the named bond, though a water may bind the centre too, and which leave the cluster's other bonds whole. So an attack by another of the molecules, on another bond or on a capping group may be faster. Most of that search ran on a quicker network that we taught to copy the potential, which then refined the lowest. All structures are closed shells, so no path by way of radicals, or of the solid's own electrons and holes, was searched.", "structures_and_vibrations": "B3LYP-D4 in PySCF, in a C-PCM continuum of water with SMD's radii (but at least 2 Å for metals), then converged the lowest candidates, followed each saddle downhill to both its ends by relaxations in short steps, and gave the vibrations, by differences of its forces. Its basis is def2-SVP on H to F, and def2-TZVP on heavier atoms without the main groups' f functions, with diffuse functions on N, chalcogens and halogens. Every structure, vibration and energy here is from DFT or beyond. ", "energies": "Final energies are single points by PySCF, in the def2-TZVPD basis with density fitting, in SMD's continuum of water at 25 °C, with SMD18's radii for Br and I and at least 2 Å for each metal. Elements past Kr have def2's scalar-relativistic core potentials, and there is no other relativity, no spin–orbit coupling and no counterpoise correction. The second continuum is C-PCM, with 1.2 times the van der Waals radii (1.32 Å for H, and at least 2.4 Å for metals) and no surface tensions. The values in a vacuum are on the same structures. There most ions with two or more negative charges don't bind their last electrons, which only the basis holds in. CCSD(T) is a composite estimate of its basis limit in a vacuum, with ωB97M-V's solvation energy added: Hartree–Fock in quadruple zeta, MP2's correlation extrapolated from triple and quadruple zeta (both by PySCF), and Psi4's DLPNO-CCSD(T) less its local MP2 in triple zeta, with its normal cut-offs, but for a tight one on pairs and looser ones on triples. The bases are jun-cc-pV(n+d)Z for H, B to F and Al to Cl, cc-pwCVnZ for the d block, and aug-cc-pwCVnZ less its highest diffuse shell for the heavier p block, with core potentials from Cu on. The d block's outer cores and the heavier p block's d shells are correlated, and other cores are frozen. On 14 small reactions of ours, the local approximation was 0.014 eV (0.6% of their mean size) from canonical CCSD(T) on average, and at most 0.04 eV (3%), and bound every complex a little too weakly. ωB97M-V was repeated in def2-QZVPPD, as a check of the basis. Psi4 repeated ωB97M-V as a second code, with PCMSolver's IEF-PCM on the same spheres, in the median of five tilings. It began from PySCF's orbitals in a small basis, and took from PySCF SMD's surface tensions and any core potentials' integrals.", "charges_and_bond_orders": "Charges, Wiberg's bond orders (both in intrinsic atomic orbitals) and frontier levels are ωB97M-V's in SMD. Atoms are numbered by their lines in that point's own structure, and angles are in degrees.", "free_energies": "A free energy adds to each method's energy the zero-point and thermal terms of a rigid rotor and harmonic oscillator, with Grimme's free-rotor entropy for soft modes, at 1 mol/L. Each state is the lowest arrangement that was found for it, with no symmetry number or entropy of conformers, so values are for one bond. Changes of conformer and of hydrogen bonds, the moves of protons away from an intermediate's centre or within the reactants' and products' complexes, and a metal's uptake of water are all taken to be fast.", "barriers_and_rates": "The barrier is the largest rise in free energy along the path, from the separate reactants, their complex, or any intermediate that is reached before that rise's top. B3LYP-D4, with estimated thermal terms, judges which minima off the path are so reached. But where such a minimum seemed deep enough to raise the barrier, and its way in lay within about 30 kJ/mol of that top, ωB97M-V at 25 °C settles it for all methods. Every method's barrier is along the path that is lowest by ωB97M-V, which needn't be its own lowest. Rates are Eyring's, with no tunnelling or recrossing. The continuum is that of pure water at 25 °C at every temperature, which is a rough stand-in for a hot or concentrated bath, and its own entropy is counted in the energy. Bringing molecules together costs a gas's entropy here, so a barrier from the separate reactants probably grows too fast with temperature, by roughly 15 kJ/mol in 100 K, and these rates give no reliable activation energy."}, "known_errors": "These calculations missed their check against measurements, in every method. On 31 measured rates of molecules in water, ωB97M-V's barriers are 13 kJ/mol (17%) off on average, which is over a hundredfold in rate. It orders 49 of 53 clearly different pairs of molecules' rates rightly, but its differences are about as far off as the measured ones are large. Against 19 etch rates of Si, Ge and their compounds, each taken as one site's barrier, it's 27 kJ/mol (30%) off, and orders only 16 of 21 clear pairs rightly, so it doesn't predict selectivities. Its 22 activation energies are 30 kJ/mol (51%) too low on average. No molecule tested an oxidation, fluoride's attack on Si, or any bond of Si or Ge but Si–O, and nothing tested HfO₂, ZrO₂, a low-k film or any III–V compound but AlN. For bonds of Ge, ωB97M-V rightly makes SiGe slower than Si in TMAH, but with a barrier 40 kJ/mol (46%) too high. That of Ge in H₂O₂ is 57 (83%) too high, which wrongly makes it slower than Si there, though it really etches far faster. In our own tests, three new searches in place of the one, with an earlier and less thorough way of following them up, moved 102 barriers by 4 kJ/mol (6%) on average, 13 of them by over 10, and by at most 26. Converging and vibrating the structures again in a triple-zeta basis on every atom moved 21 smaller cases' barriers by 1.2 kJ/mol (1.4%) on average, and by at most 4. The forces leave out the grid's response. Adding it, on a finer grid, moved 34 structures' free energies by 0.3 kJ/mol on average (0.4% of a typical barrier), and by at most 3.", "separate_reactants": {"about": "The zero of every level is the cluster alone at 1 mol/L, and the etchant together with its waters at 1 mol/L, each in the continuum.", "cluster": {"centre": "Ge2", "centre's_charge": 0.73, "centre's_neighbours": [{"atoms": "Ge2–Si3", "group": "SiH₃, which leaves", "length_ang": 2.395, "bond_order": 0.97, "charge": 0.43}, {"atoms": "Ge2–F1", "group": "F", "length_ang": 1.818, "bond_order": 0.58, "charge": -0.61, "hydrogen_bonds_accepted": 0, "angle_from_the_leaving_atom": 105}, {"atoms": "Ge2–H4", "group": "H", "length_ang": 1.538, "bond_order": 0.94, "charge": -0.09, "angle_from_the_leaving_atom": 116}, {"atoms": "Ge2–H5", "group": "H", "length_ang": 1.538, "bond_order": 0.94, "charge": -0.09, "angle_from_the_leaving_atom": 116}], "highest_filled_eV": -10.237, "lowest_empty_eV": 0.957}, "etchant_with_its_waters": {"molecules": "HF + 3 H₂O", "highest_filled_eV": -11.694}}, "mechanism": "direct: no adduct of the new group was found to lie on the path", "lowest_path_found": [{"point": "the reactants' complex", "molecules": "GeSiH₅F + HF + 3 H₂O", "free_energy_at_25_C_kJ_per_mol": {"ωB97M-V": 20.5, "PBE0-D3(BJ)": 24.4, "r²SCAN-D4": 19.8, "LC-ωPBE-D3(BJ)": 22.3, "CCSD(T)": 26.6, "ωB97M-V in C-PCM": 21.7}, "energy_without_thermal_terms_by_ωB97M-V_kJ_per_mol": -26.1, "centre": "Ge2", "centre's_charge": 0.69, "centre's_neighbours": [{"atoms": "Ge2–Si3", "group": "SiH₃, which leaves", "length_ang": 2.392, "bond_order": 0.97, "charge": 0.43}, {"atoms": "Ge2–F1", "group": "F", "length_ang": 1.858, "bond_order": 0.52, "charge": -0.61, "hydrogen_bonds_accepted": 1, "angle_from_the_leaving_atom": 102}, {"atoms": "Ge2–H8", "group": "H", "length_ang": 1.531, "bond_order": 0.94, "charge": -0.09, "angle_from_the_leaving_atom": 120}, {"atoms": "Ge2–H9", "group": "H", "length_ang": 1.536, "bond_order": 0.95, "charge": -0.08, "angle_from_the_leaving_atom": 117}], "imaginary_modes_counted_as_real_per_cm": ["24i"]}, {"point": "saddle 1", "what": "Between the two ends of its descents, Ge2–F4 forms, Ge2–Si3 breaks, H14 moves from O5 to Si3, H16 moves from O7 to O5 and H18 moves from F4 to O7.", "unstable_mode_per_cm": "139i", "that_mode_mostly_changes": ["Si3–H14", "O5–H14"], "free_energy_at_25_C_kJ_per_mol": {"ωB97M-V": 159.3, "PBE0-D3(BJ)": 157.1, "r²SCAN-D4": 151.6, "LC-ωPBE-D3(BJ)": 169.3, "CCSD(T)": 174.3, "ωB97M-V in C-PCM": 174.3}, "energy_without_thermal_terms_by_ωB97M-V_kJ_per_mol": 120.2, "centre": "Ge2", "centre's_charge": 1.26, "centre's_neighbours": [{"atoms": "Ge2–Si3", "group": "SiH₃, which leaves", "length_ang": 3.334, "bond_order": 0.14, "charge": -0.15}, {"atoms": "Ge2–F1", "group": "F", "length_ang": 1.798, "bond_order": 0.59, "charge": -0.6, "hydrogen_bonds_accepted": 0, "angle_from_the_leaving_atom": 167}, {"atoms": "Ge2–F4", "group": "F", "length_ang": 1.793, "bond_order": 0.59, "charge": -0.57, "hydrogen_bonds_accepted": 1, "angle_from_the_leaving_atom": 87}, {"atoms": "Ge2–H8", "group": "H", "length_ang": 1.52, "bond_order": 0.91, "charge": -0.07, "angle_from_the_leaving_atom": 63}, {"atoms": "Ge2–H9", "group": "H", "length_ang": 1.516, "bond_order": 0.91, "charge": -0.08, "angle_from_the_leaving_atom": 87}], "other_changing_bonds": [{"atoms": "Si3–H14", "length_ang": 2.063, "bond_order": 0.33}, {"atoms": "O5–H14", "length_ang": 1.095, "bond_order": 0.55}]}, {"point": "the products' complex", "molecules": "GeH₄OF₂ + SiH₄ + 2 H₂O", "free_energy_at_25_C_kJ_per_mol": {"ωB97M-V": -8.0, "PBE0-D3(BJ)": 12.8, "r²SCAN-D4": -1.1, "LC-ωPBE-D3(BJ)": 4.0, "CCSD(T)": 5.6, "ωB97M-V in C-PCM": -2.8}, "energy_without_thermal_terms_by_ωB97M-V_kJ_per_mol": -53.9, "centre": "Ge2", "centre's_charge": 1.27, "centre's_neighbours": [{"atoms": "Ge2–Si3", "group": "SiH₄, which leaves", "length_ang": 4.612, "bond_order": 0, "charge": 0.58}, {"atoms": "Ge2–F1", "group": "F", "length_ang": 1.843, "bond_order": 0.52, "charge": -0.65, "hydrogen_bonds_accepted": 0}, {"atoms": "Ge2–F4", "group": "F", "length_ang": 1.803, "bond_order": 0.57, "charge": -0.56, "hydrogen_bonds_accepted": 1}, {"atoms": "Ge2–O5", "group": "OH₂", "length_ang": 2.213, "bond_order": 0.3, "charge": -0.72, "hydrogen_bonds_accepted": 0}, {"atoms": "Ge2–H8", "group": "H", "length_ang": 1.519, "bond_order": 0.91, "charge": -0.1}, {"atoms": "Ge2–H9", "group": "H", "length_ang": 1.52, "bond_order": 0.91, "charge": -0.1}]}], "barrier": {"at_25_C_kJ_per_mol": {"ωB97M-V": 159.3, "PBE0-D3(BJ)": 157.1, "r²SCAN-D4": 151.6, "LC-ωPBE-D3(BJ)": 169.3, "CCSD(T)": 174.3, "ωB97M-V in C-PCM": 174.3}, "range_over_the_methods_kJ_per_mol": 22.7, "that_range_as_percent_of_ωB97M-V's_barrier": 14, "by_ωB97M-V_it_runs": "from the separate reactants to saddle 1", "its_parts_by_ωB97M-V_kJ_per_mol": {"energy_in_a_vacuum": 165.1, "the_continuum": -44.9, "zero_point_energy": -5.1, "thermal_enthalpy": 3.3, "minus_T_times_entropy": 40.8}, "the_same_rise_by_the_structures'_B3LYP-D4_kJ_per_mol": 174.0, "the_same_rise_in_repeats_kJ_per_mol": {"ωB97M-V/def2-QZVPPD": 158.8, "ωB97M-V by Psi4": 159.7}}, "rates": [{"celsius": 25, "barrier_by_ωB97M-V_kJ_per_mol": 159.3, "log10_of_the_rate_per_second_with_1_mol_per_L_of_etchant": {"ωB97M-V": -15.1, "PBE0-D3(BJ)": -14.7, "r²SCAN-D4": -13.8, "LC-ωPBE-D3(BJ)": -16.9, "CCSD(T)": -17.7, "ωB97M-V in C-PCM": -17.7}, "log10_of_the_dilute_rate_constant_from_the_separate_reactants_by_ωB97M-V_L_per_mol_s": -15.1}, {"celsius": 80, "barrier_by_ωB97M-V_kJ_per_mol": 167.6, "log10_of_the_rate_per_second_with_1_mol_per_L_of_etchant": {"ωB97M-V": -11.9, "PBE0-D3(BJ)": -11.6, "r²SCAN-D4": -10.8, "LC-ωPBE-D3(BJ)": -13.4, "CCSD(T)": -14.2, "ωB97M-V in C-PCM": -14.2}}], "other_minima": [{"point": "intermediate 1", "what": "an adduct", "molecules": "GeSiH₇OF + HF + 2 H₂O", "free_energy_at_25_C_kJ_per_mol": {"ωB97M-V": 23.4, "PBE0-D3(BJ)": 27.6, "r²SCAN-D4": 24.2, "LC-ωPBE-D3(BJ)": 25.8, "CCSD(T)": 29.8, "ωB97M-V in C-PCM": 24.5}, "energy_without_thermal_terms_by_ωB97M-V_kJ_per_mol": -27.2, "centre": "Ge2", "centre's_charge": 0.68, "centre's_neighbours": [{"atoms": "Ge2–Si3", "group": "SiH₃, which leaves", "length_ang": 2.389, "bond_order": 0.98, "charge": 0.43}, {"atoms": "Ge2–F1", "group": "F", "length_ang": 1.885, "bond_order": 0.48, "charge": -0.62, "hydrogen_bonds_accepted": 1, "angle_from_the_leaving_atom": 99}, {"atoms": "Ge2–O6", "group": "OH₂", "length_ang": 2.513, "bond_order": 0.16, "charge": -0.75, "hydrogen_bonds_accepted": 0, "angle_from_the_leaving_atom": 84}, {"atoms": "Ge2–H8", "group": "H", "length_ang": 1.534, "bond_order": 0.95, "charge": -0.08, "angle_from_the_leaving_atom": 118}, {"atoms": "Ge2–H9", "group": "H", "length_ang": 1.529, "bond_order": 0.94, "charge": -0.09, "angle_from_the_leaving_atom": 121}]}], "net_reaction": {"about": "That bond's reaction with the neutral reagent, between separate molecules in the continuum with no explicit water, each at 1 mol/L but for water, which is pure. Against eight measured equilibria, ωB97M-V's net reactions are 28 kJ/mol (109%) too favourable for the four in which HF replaces a borate's OH, and 6 (47%) off on average for the rest. Against the NBS tables (Wagman et al., J. Phys. Chem. Ref. Data 11, Suppl. 2, 1982), ωB97M-V in SMD hydrates a lone HF 14 kJ/mol (43%) too weakly, and a water 4 kJ/mol (16%) too strongly, which by itself makes the side with HF too high.", "smiles": "F + [F][GeH2][SiH3] >> [F][GeH2][F] + [SiH4]", "free_energy_at_25_C_kJ_per_mol": {"ωB97M-V": -60.2, "PBE0-D3(BJ)": -44.1, "r²SCAN-D4": -58.2, "LC-ωPBE-D3(BJ)": -52.1, "CCSD(T)": -51.7, "ωB97M-V in C-PCM": -54.0}, "energy_without_thermal_terms_by_ωB97M-V_kJ_per_mol": -52.4}, "other_saddles_or_held_points": {"about": "These are the structures' own B3LYP-D4 energies, with no thermal terms, above the reactants' complex. None is on the paths above.", "list": [{"between": ["the reactants' complex", "intermediate 1"], "is_a_saddle": false, "energy_kJ_per_mol": 7.7, "changing_bonds_ang": ["Ge–O 3.46"]}, {"between": ["the reactants' complex", "an adduct"], "is_a_saddle": true, "energy_kJ_per_mol": 10.9, "changing_bonds_ang": ["Ge–F 2.24", "F–H 1.49", "O–H 1.02", "O–H 1.25", "O–H 1.18"]}, {"between": ["the products' complex", "a side reaction's product"], "is_a_saddle": true, "energy_kJ_per_mol": 157.3, "changing_bonds_ang": ["Ge–Si 3.33", "Si–H 2.06", "O–H 1.09"]}, {"between": ["the reactants' complex", "an intermediate with the bond broken and a new group on the centre"], "is_a_saddle": true, "energy_kJ_per_mol": 166.8, "changing_bonds_ang": ["Ge–Si 3.43"]}, {"between": ["an intermediate with the bond broken and a new group on the centre", "an adduct"], "is_a_saddle": true, "energy_kJ_per_mol": 167.4, "changing_bonds_ang": ["Ge–Si 3.38"]}, {"between": ["the products' complex", "an intermediate with the bond broken and a new group on the centre"], "is_a_saddle": true, "energy_kJ_per_mol": 167.8, "changing_bonds_ang": ["Si–H 2.17", "O–H 1.05", "O–H 1.25", "O–H 1.17"]}]}, "starts_in_the_search": 8782, "series": ["Ge–SiH₃, with H or F on the centre, in which what changes is the number of F groups on the centre", "GeH₂F–SiH₃ with each etchant"], "structures_ang": {"the separate cluster": ["F 1.905 1.291 0.300", "Ge 0.145 0.964 0.619", "Si -0.327 -1.035 -0.613", "H 0.090 0.849 2.152", "H -0.542 2.247 0.121", "H -0.121 -0.777 -2.059", "H 0.587 -2.111 -0.156", "H -1.736 -1.428 -0.363"], "the reactants' complex": ["F -0.688 -1.430 2.330", "Ge 0.090 -1.648 0.656", "Si 1.910 -0.098 0.747", "F 1.052 -1.713 -1.804", "O -0.176 0.162 -2.671", "O -1.642 1.147 1.915", "O -1.218 1.727 -0.768", "H -1.134 -1.339 -0.210", "H 0.443 -3.142 0.688", "H 3.180 -0.836 0.534", "H 1.931 0.536 2.090", "H 1.758 0.946 -0.291", "H 0.517 -0.920 -2.193", "H -0.930 -0.127 -3.210", "H -0.565 0.705 -1.925", "H -1.122 1.758 2.460", "H -1.372 0.256 2.216", "H -0.709 2.551 -0.742", "H -1.325 1.465 0.179"], "saddle 1": ["F -1.466 -0.896 -3.251", "Ge -0.249 -0.526 -1.980", "Si 2.507 -0.049 -0.165", "F -0.474 -2.043 -1.052", "O -0.053 0.428 1.597", "O -1.259 2.616 0.821", "O -1.689 -1.579 1.383", "H 1.075 -0.595 -2.724", "H -0.869 0.629 -1.218", "H 3.557 0.191 0.901", "H 3.003 -1.359 -0.736", "H 2.986 0.907 -1.237", "H -0.542 1.261 1.288", "H 0.747 0.228 0.877", "H -1.999 2.861 1.400", "H -0.705 -0.354 1.551", "H -1.655 2.511 -0.059", "H -1.361 -1.967 0.547", "H -1.553 -2.264 2.057"], "the products' complex": ["F -1.521 -2.404 2.420", "Ge -1.690 -1.291 0.960", "Si 2.173 -1.086 -1.551", "F 0.079 -0.942 0.970", "O -1.759 0.090 -0.769", "O 1.093 1.582 1.489", "O -0.914 2.524 -0.116", "H -2.055 -2.352 -0.064", "H -2.505 -0.202 1.639", "H 2.515 0.073 -0.693", "H 3.155 -1.171 -2.663", "H 2.230 -2.339 -0.761", "H 0.835 0.647 1.359", "H -1.214 -0.195 -1.521", "H 0.817 -0.911 -2.123", "H 1.956 1.658 1.051", "H -0.172 2.296 0.499", "H -1.462 1.024 -0.551", "H -1.561 3.000 0.427"], "intermediate 1": ["F -0.099 -2.173 -1.537", "Ge -0.528 -0.339 -1.510", "Si -1.889 -0.284 0.454", "F 1.239 2.366 0.453", "O 1.821 -2.125 0.418", "O -0.780 2.160 -1.416", "O 1.739 0.300 1.617", "H -1.227 -0.228 -2.871", "H 0.914 0.169 -1.495", "H -1.291 0.607 1.476", "H -2.019 -1.656 1.006", "H -3.234 0.227 0.087", "H 1.430 1.475 0.908", "H 1.146 -2.292 -0.275", "H 1.679 -2.818 1.082", "H -1.612 2.586 -1.156", "H -0.129 2.398 -0.721", "H 1.117 0.196 2.354", "H 1.721 -0.569 1.127"]}, "run_times": ["search by a learned potential (OrbMol-v2) plus a model of solvation, 2 runs (11 to 19 atoms): 238 to 817 s each on 16 vCPUs (AMD EPYC).", "convergence of saddles, with the descents to their ends, by B3LYP-D4 in C-PCM water, in PySCF, 7 runs (19 atoms): 138 to 1,108 s each on 8 vCPUs (AMD EPYC).", "relaxation of the lowest candidates by B3LYP-D4 in C-PCM water, in PySCF, 3 runs (19 atoms): 262 to 511 s each on 8 vCPUs (AMD EPYC, Intel Xeon).", "vibrations by B3LYP-D4 in C-PCM water, in PySCF, 4 runs (19 atoms): 276 to 329 s each on 16 vCPUs (AMD EPYC, Intel Xeon).", "def2-TZVPD single points in PySCF, in four functionals in SMD water, and in ωB97M-V also in C-PCM and a vacuum, 13 runs (2 to 19 atoms): 11 to 427 s each on 4 vCPUs (AMD EPYC, Intel Xeon).", "search by a learned potential (OrbMol-v2) plus a model of solvation, 4 runs (2 to 8 atoms): 11 to 25 s each on 4 vCPUs (AMD EPYC).", "relaxation of the lowest candidates by B3LYP-D4 in C-PCM water, in PySCF, 5 runs (2 to 11 atoms): 12 to 117 s each on 4 vCPUs (AMD EPYC).", "vibrations by B3LYP-D4 in C-PCM water, in PySCF, 5 runs (2 to 11 atoms): 7 to 113 s each on 4 vCPUs (AMD EPYC, Intel Xeon).", "ωB97M-V/def2-QZVPPD single point in SMD water, in PySCF, 4 runs (19 atoms): 137 to 201 s each on 8 vCPUs (AMD EPYC, Intel Xeon).", "ωB97M-V/def2-QZVPPD single point in SMD water, in PySCF, 2 runs (8 to 11 atoms): 45 to 46 s each on 4 vCPUs (AMD EPYC, Intel Xeon)."]}